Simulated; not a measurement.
{"formula": "BaSn3Sb2", "space_group": "C2/m", "property": "Bader charges", "method": {"name": "r²SCAN+rVV10, with Bader's analysis of the density", "program": "our DFT code", "known_error": "In our tests on over 100 crystals, our DFT code's and VASP's mean charges of an element differed by 0.01 e in the median, and by about 0.3 e at most, in perchlorates, where our DFT code's match a calculation with all the electrons."}, "notes": ["Sites are numbered by element in the order of the structure's list, and are given only where an element's atoms differ by 0.05 e or more.", "A Bader charge is not an oxidation state: in a salt it's usually smaller, and in an alloy it also counts how the atoms share the space.", "Our own script averages the atoms' charges, and gives any maximum of the density on a bond between two like atoms of a non-metal or metalloid to those atoms.", "Electrons between the atoms, as in an electride, count as an atom's unless the density has a maximum there.", "The values leave out spin–orbit coupling."], "caution": "The crystal's structure or ground state is in some doubt; see the notes after the results.", "structure": {"cell": {"a": 19.251, "b": 4.32, "c": 9.641, "beta": 106.97}, "sites": [["Ba", "4i", 0.1191, 0, 0.0776], ["Sn", "4i", 0.0576, 0, 0.4112], ["Sn", "4i", 0.2998, 0, 0.5866], ["Sn", "4i", 0.3623, 0, 0.3212], ["Sb", "4i", 0.2286, 0, 0.8313], ["Sb", "4i", 0.5131, 0, 0.7928]], "relaxed_in": "r²SCAN+rVV10", "starting_structure": "a calculated one from the Alexandria database"}, "values": {"mean_charges_e": {"Ba": 1.28, "Sn": 0.11, "Sb": -0.8}, "charges_of_unlike_sites_e": {"Sn1": 0.16, "Sn2": -0.09, "Sn3": 0.26, "Sb1": -0.73, "Sb2": -0.87}, "mean_basin_volumes_Å3": {"Ba": 29.3, "Sn": 28.8, "Sb": 38.0}}, "ground_state": {"method": "r²SCAN+rVV10", "program": "our DFT code", "energy_above_hull_meV_per_atom": 79, "magnetic_order": "none"}, "notes_on_the_results": {"notes": ["The remaining notes are on the crystal's structure and ground state.", "The crystal's relaxation moved far from the starting structure."]}, "run_times": {"this_property": ["Our DFT code, r²SCAN+rVV10 single point with Bader charges (12 atoms, 240 k-points): 19 s on 16 vCPUs (AMD EPYC)."]}}